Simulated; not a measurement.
{"formula": "Bi17W3O33", "space_group": "P1", "property": "Bader charges", "method": {"name": "r²SCAN+U (U = 3 eV on W), with Bader's analysis of the density", "program": "our DFT code", "known_error": "In our tests on over 100 crystals, our DFT code's and VASP's mean charges of an element differed by 0.01 e in the median, and by about 0.3 e at most, in perchlorates, where our DFT code's match a calculation with all the electrons."}, "notes": ["Sites are numbered by element in the order of the structure's list, and are given only where an element's atoms differ by 0.05 e or more.", "A Bader charge is not an oxidation state: in a salt it's usually smaller, and in an alloy it also counts how the atoms share the space.", "Our own script averages the atoms' charges, and gives any maximum of the density on a bond between two like atoms of a non-metal or metalloid to those atoms.", "The values leave out spin–orbit coupling.", "The remaining notes are on the crystal's structure and ground state.", "The gap in r²SCAN+U may be too narrow, but a U on Mo or W can also open a gap in a crystal that is really a metal.", "The magnetic orders were compared without spin–orbit coupling, which is strong on W, and can change which is lowest.", "r²SCAN+U can choose the wrong magnetic order, or give one to a crystal that really has none.", "A U can give moments to a compound with one d electron that really has none, as it does the metal SrVO₃, and VO₂, whose ions really pair."], "caution": "The crystal's structure or ground state is in some doubt; see the notes after the results.", "structure": {"cell": {"a": 10.248, "b": 10.281, "c": 10.488, "alpha": 108.45, "beta": 116.67, "gamma": 101.93}, "sites": [["Bi", "1a", 0, 0, 0], ["Bi", "1a", 0.0059, 0.9226, 0.3333], ["Bi", "1a", 0.1036, 0.8092, 0.6952], ["Bi", "1a", 0.1793, 0.6388, 0.3768], ["Bi", "1a", 0.2459, 0.5183, 0.7436], ["Bi", "1a", 0.2762, 0.3974, 0.0684], ["Bi", "1a", 0.3161, 0.2892, 0.4146], ["Bi", "1a", 0.391, 0.2175, 0.772], ["Bi", "1a", 0.42, 0.113, 0.1349], ["Bi", "1a", 0.463, 1.0036, 0.483], ["Bi", "1a", 0.5116, 0.8774, 0.8059], ["Bi", "1a", 0.5788, 0.799, 0.1825], ["Bi", "1a", 0.6782, 0.5944, 0.8863], ["Bi", "1a", 0.6939, 0.5003, 0.2271], ["Bi", "1a", 0.7636, 0.4007, 0.5805], ["Bi", "1a", 0.8085, 0.2874, 0.9508], ["Bi", "1a", 0.9617, 0.103, 0.628], ["W", "1a", 0.0973, 0.71, 0.0374], ["W", "1a", 0.5822, 0.6849, 0.5153], ["W", "1a", 0.8817, 0.2153, 0.2666], ["O", "1a", 0.0489, 0.3205, 0.481], ["O", "1a", 0.0471, 0.9932, 0.7696], ["O", "1a", 0.0584, 0.1342, 0.2449], ["O", "1a", 0.0882, 0.7981, 0.4812], ["O", "1a", 0.1814, 0.9092, 0.0403], ["O", "1a", 0.188, 0.3014, 0.8036], ["O", "1a", 0.218, 0.8287, 0.2884], ["O", "1a", 0.2394, 0.1967, 0.1379], ["O", "1a", 0.2739, 0.6521, 0.6224], ["O", "1a", 0.2702, 0.6756, 0.0602], ["O", "1a", 0.3156, 0.1234, 0.5075], ["O", "1a", 0.3429, 0.965, 0.8388], ["O", "1a", 0.4043, 0.4221, 0.7263], ["O", "1a", 0.3754, 0.5313, 0.3481], ["O", "1a", 0.4486, 0.8072, 0.5428], ["O", "1a", 0.4546, 0.3053, 0.0885], ["O", "1a", 0.4934, 0.7258, 0.9363], ["O", "1a", 0.5019, 0.2171, 0.3921], ["O", "1a", 0.4965, 0.5665, 0.1371], ["O", "1a", 0.5542, 0.1023, 0.7419], ["O", "1a", 0.6731, 0.4005, 0.7214], ["O", "1a", 0.6363, 0.6999, 0.7202], ["O", "1a", 0.6522, 0.3864, 0.9829], ["O", "1a", 0.6914, 0.8184, 0.4868], ["O", "1a", 0.7298, 0.2709, 0.2805], ["O", "1a", 0.6798, 0.5389, 0.4786], ["O", "1a", 0.7683, 0.1136, 0.0283], ["O", "1a", 0.7717, 0.7331, 0.2146], ["O", "1a", 0.8009, 0.0281, 0.2525], ["O", "1a", 0.9382, 0.8066, 0.0477], ["O", "1a", 0.9558, 0.3826, 0.225], ["O", "1a", 0.9741, 0.6189, 0.8162], ["O", "1a", 0.9893, 0.561, 0.0582]], "relaxed_in": "r²SCAN+U (U = 3 eV on W)", "starting_structure": "a calculated one from the Alexandria database"}, "values": {"mean_charges_e": {"Bi": 1.86, "W": 3.01, "O": -1.23}, "charges_of_unlike_sites_e": {"Bi1": 1.9, "Bi2": 1.78, "Bi3": 1.84, "Bi4": 1.99, "Bi5": 1.94, "Bi6": 1.94, "Bi7": 1.95, "Bi8": 1.96, "Bi9": 1.94, "Bi10": 1.87, "Bi11": 1.99, "Bi12": 1.9, "Bi13": 2.01, "Bi14": 1.97, "Bi15": 1.86, "Bi16": 1.87, "Bi17": 0.9, "W1": 3.13, "W2": 2.74, "W3": 3.14, "O1": -1.19, "O2": -1.22, "O3": -1.26, "O4": -1.26, "O5": -1.26, "O6": -1.26, "O7": -1.26, "O8": -1.24, "O9": -1.27, "O10": -1.16, "O11": -1.24, "O12": -1.24, "O13": -1.23, "O14": -1.23, "O15": -1.27, "O16": -1.21, "O17": -1.26, "O18": -1.26, "O19": -1.22, "O20": -1.25, "O21": -1.23, "O22": -1.24, "O23": -1.22, "O24": -1.15, "O25": -1.18, "O26": -1.25, "O27": -1.25, "O28": -1.24, "O29": -1.21, "O30": -1.26, "O31": -1.26, "O32": -1.19, "O33": -1.18}, "mean_basin_volumes_Å3": {"Bi": 21.0, "W": 9.9, "O": 14.1}}, "ground_state": {"method": "r²SCAN+U", "program": "our DFT code", "energy_above_hull_meV_per_atom": 53, "magnetic_order": "ferromagnetic", "kind_of_order_is_decided_in_this_method": false}, "notes_on_the_results": {"notes": ["The remaining notes are on the crystal's structure and ground state.", "The crystal's relaxation moved far from the starting structure.", "The magnetic order is undecided, since the lowest states are too close to rank with confidence. The spins lie 10.2 Å or more apart and hardly couple, so they would be paramagnetic at all but the lowest temperatures.", "The ground state's band edges weren't searched for again with spin–orbit coupling, so its gap with that may be too wide."]}, "run_times": {"this_property": ["Our DFT code, r²SCAN+U single point with Bader charges (53 atoms, 4×4×4 k-mesh, spin-polarised): 13 min on 16 vCPUs (AMD EPYC)."]}}